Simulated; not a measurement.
{"formula": "Mg8Au6Al", "space_group": "R-3", "property": "Mössbauer parameters", "of": {"nucleus": "197Au"}, "method": {"name": "r²SCAN", "program": "dft", "known_error": "Those of linear gold(I) were 11 to 38% too small, and those of square-planar gold(III) up to 1.9 mm/s off, most of all where the measured one is near zero."}, "notes": ["Spin–orbit coupling is left out, which can move the gradients at and beside Au. In our tests it moved some heavy elements' by next to nothing, and Bi's in Bi₂Se₃ by over half.", "The line was fitted to shifts from −1.47 to +2.45 mm/s, so one outside that range may be further off."], "structure": {"cell": {"a": 7.751, "c": 16.929}, "sites": [["Mg", "6c", 0, 0, 0.334], ["Mg", "18f", 0.0018, 0.3409, 0.8838], ["Au", "18f", 0.0004, 0.3241, 0.0541], ["Al", "3a", 0, 0, 0]], "relaxed_in": "r²SCAN", "starting_structure": "a calculated one from the Alexandria database"}, "values": {"sites": {"Au": {"isomer_shift_mm_per_s": null, "quadrupole_splitting_mm_per_s": -1.1, "Vzz_1e21_V_per_m2": -10.4, "asymmetry": 0.04, "Vzz_axis": "at 41° to its shortest bond (to Al)"}}}, "ground_state": {"method": "r²SCAN", "program": "dft", "energy_above_hull_meV_per_atom": 13, "magnetic_order": "none"}, "notes_on_the_results": {"notes": ["The parameters are for atoms at rest. Velocities are for the γ ray of 77.3 keV. The splitting has the sign of eQVzz, for the ground level's tabulated quadrupole moment Q of +547 mb (Stone, IAEA, INDC(NDS)-0833, 2021).", "At Au the isomer shift comes out as +5.20 mm/s.", "By Löwdin's projections in the DFT code, Au's d orbitals hold 9.80 electrons, and dxy + dx²−y² − (dxz + dyz)/2 − dz² is +0.01, with z along the axis of Vzz. These counts move charge from anions to cations, so they compare only between sites with like neighbours, and to about 0.03 electron. A positive imbalance makes Vzz more positive, but uneven p orbitals, which aren't counted, often outweigh it.", "The isomer shift is against a source in Pt, from the density at the nucleus by a straight line that is fitted to the measured shifts of 12 sites. It misses those by nearly a fifth of their range, so the shift isn't given as a value."]}, "run_times": {"this_property": ["r²SCAN single point with electric field gradients (15 atoms, 640 k-points): 82 s on 4 vCPUs (Intel Xeon).", "r²SCAN single point with electric field gradients on a coarser k-mesh as a check (15 atoms, 324 k-points): 64 s on 4 vCPUs (Intel Xeon).", "r²SCAN single point (15 atoms, 324 k-points): 14 s on 16 vCPUs (AMD EPYC).", "Together these used 13 vCPU-minutes."]}}